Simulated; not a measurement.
{"film": "W", "face": "W(110)", "precursor": "WCl6", "co_reactants": ["NH3"], "about": "A calculated cycle of thermal atomic layer deposition (ALD), in growth on one face of the film itself, so it says nothing of nucleation on another material. Its values are calculated, and use a measurement only where they say so. The precursor and the process may never have been tried, and volatility wasn't calculated. * marks an adsorbed species, (g) a gas and (s) a solid. Formulas show which atoms are joined, and no multiple bonds.", "caveat": "In rev-vdW-DF2's tests of this slab with Cl, CO and an adatom, a finer k-mesh than the energies' moved an energy of adsorption by up to 0.04 eV (2.1%), a wider cell (where the site was the same) by 0.010 eV (0.5%), and more held layers by 0.02 eV (0.8%), where the percentages are of those energies' mean size.", "series": ["Thermal ALD on W(110) with NH3, in which the metal's precursor changes", "Thermal ALD on W(110) from WCl6, in which the co-reactant changes", "Thermal ALD from WCl6 and NH3, in which the film or its face changes"], "conditions": "WCl6 at 10 Pa for 2 s, then NH3 at 100 Pa for 10 s, each followed by 5 s in vacuum.", "method": {"slab": "The slab was cut from the crystal at rev-vdW-DF2's lattice (a = 3.172 Å), and is 6.7 Å thick, with its lowest 50% of atoms held.", "dft": "Plane-wave PAW DFT in our DFT code. Each adsorbed fragment and each step was calculated alone on a slab about 11 to 14 Å wide. Learned potentials proposed poses and paths, and rev-vdW-DF2 gave the structures and the adsorbates' harmonic vibrations. r²SCAN+rVV10, optB88-vdW and RPBE are single points on those. optB88-vdW is close kin to rev-vdW-DF2, so their agreement shows little. RPBE has no dispersion, and can leave a molecule unbound on those structures, which acts as a false barrier to its landing, so its kinetics means little for bulky precursors.", "network": "The steps were listed by rule: the loss of each ligand, the scissions of small fragments, chosen transfers of H and of ligands, and the ways to volatile products. A step outside that list may be faster. A metal complex or silane that any of our cycles doses is taken only in the pose in which it lands, even where a step makes it on the face. Some have a form that is lower by 0.2 to about 2 eV, so such a step can be far too slow.", "rates": "Harmonic transition-state theory, on the adsorbates' own modes less a saddle's lowest, with those under 50 cm⁻¹ raised to that, and ideal gases with their full entropy. There's no tunnelling, and equivalent paths count once. Diffusion and a molecule's landing in its adsorbed state are assumed to have no barrier. An atom joins or leaves a solid, with no barrier, as a bare adatom. On a flat face a lone one usually lies well above the solid, so the last ligand may leave more easily at a real step or island. A metal atom can also do so with one of the face's O, as at a kink, and in a further run with one halogen. Either can give etching, which may or may not be real. Where DFT's layers of a compound film's own elements, or of Al or Zn, gather into islands, atoms also pass straight between those and the solids, which can speed etching as well as growth, though a step's values are a lone adatom's. Other atoms first have to leave theirs.", "simulation": "Our own mean-field rate equations, with 15 sites a nm² and nothing fitted to measurements, ran from the clean face for up to 100 cycles. Residues can go on building up for thousands, so even a growth that isn't marked as still changing may later fall, or stop. By-products never return, one with a metal, Si or B but no C or H leaves no faster than its vapour pressure in that functional allows (where it isn't also a reactant, and the calculated solids and 100 Pa of O2 can make it up; RPBE's is often many powers of ten above the others', and can give false etching), and the face keeps its structure. In a cycle, residues stay on top and block the face, and a solid that their chemical potentials favour is only noted. The precursor was also run by itself, on the steps that all its cycles on this face share, and once more with its metal's carbides, nitrides, oxides and phosphides free to grow and one atomic layer of the film within reach. Any carbon of its own can also become graphite, with no barrier, in a third such run, and in no other. In those three its own O, and its N except on a nitride, are crowded as its other fragments are. No other solid has a surface of its own, so the model can miss the growth of an oxide that ends a real window. The cycles ended sooner only where they repeated exactly, or were very slow to integrate. Any others are marked as still changing if their deposit varied by over 5% plus 0.005 atoms a nm² in the last 30, unless they swing. A swing's mean can depend on the time steps. Bare foreign adatoms that are under 1e-20 a site name no solid, unless the face also holds islands of them, or bare carbon chains.", "crowding": "A fragment's binding weakens as in DFT's layers of it, or of one with the same two or more atoms other than H, and steeply beyond the densest, which a small cell can make too sharp for a large ligand. Any other, and NH3, is raised by the layer's spreading pressure times its van der Waals footprint, and if it's volatile by at most its binding. Any attraction in DFT's layers is left out, unless single atoms gather into islands. A gas with a calculated vapour pressure counts as volatile above 1e-4 Pa, a sharp switch that can itself start or stop the growth. Only this cycle's own layers lend their curves, so another cycle on this face may crowd the same fragment differently. A molecule that may lie on top of the layer takes almost no room, so one that evaporates slowly can pile up past a layer. A metal complex's saddle is raised as its reactants are, and any other by the mean of its two sides. There are no hydrogen bonds between unlike species, so NH3 and H2O are hindered too much. In 5678 of our rev-vdW-DF2 calculations of a fragment or a saddle in a layer of another, made after this rule was chosen, the mean rise was 0.52 eV, and 0.80 eV by this rule, whose mean error was 0.50 eV (77% of the rises' mean size). 40% of those layers were of O, CO, Cl or F, and 75% on pure metals. A full layer can jam, since a step's products need their whole size in it, which can give a false lack of growth. Growth can be very sensitive to those sizes: making one residue 7% smaller cut one cycle's a hundredfold, and giving fragments that differ only in H their own sizes, in place of one, moved some onsets by over 200 K, in several functionals alike. The model also assumes that H crowds only H, that bare metal atoms crowd only each other, that a co-reactant's own O, N, halogen, Si, B, Al or Zn species crowd only each other (but for O beside a halide or oxide precursor), and that all the rest crowd each other. In DFT's layers those groups do crowd each other. The assumption stands in for a real layer's defects and for reactions on top of it, so the groups' amounts can add up to more than a real face holds. One further run has a single group."}, "checks_against_measurements": ["This model missed our pass mark against published processes (70% of each outcome right, and temperatures within 50 K, better than guessing their median and 75% in order). So did an earlier version, whose cases guided its changes. It ran at its own doses, on flat faces, and is fitted to no case, but wasn't built blind to any. Growth counted, self-limited or not, at any temperature that the paper tried, unless one foreign solid stayed favoured. The figures are rev-vdW-DF2's. Its new cases are too few for a pass. Of 6 processes that grew the metal, it grew it in 3, but all of those are just old cases with one more dose. In 6 that grew an oxide or a nitride, it grew no metal, but nothing else either. For 7 precursors, its temperatures of decomposition were a mean 219 K from the published ones (42% of the absolute temperature; +162 K with its sign), or 120 K (23%; +40 K) if their carbon can become graphite, against 85 K for guessing their median. Many of the published ones are only upper bounds, and one is disputed. On the old cases, which are no test of the changes, it grew the metal in 19 of the 24 that did (RPBE in 4, and rev-vdW-DF2 in 2 if every adsorbate crowds every other), and wrongly in 3 of the 11 that didn't. It was off by 78 K (16%; +58 K) in 18 lowest reported temperatures of growth, against 47 K for guessing, and by 267 K (50%; +255 K) in 8 of decomposition, or 126 K (24%; +37 K) with graphite, against 86 K. Temperatures outside 50 to 650 °C count as those ends, and without graphite 9 of the 15 precursors didn't decompose below 650 °C. Most of the processes that grew the metal burn the ligands of Ru, Rh or Ir, and none confirms the model's growth from a chloride, or of a silicide or an aluminide.", "The model also missed our pass mark on published processes for Co, Cu, Ni, Pt, W and four nitrides, with no silicide or aluminide among them. They were listed beforehand, but the model was then changed after runs on closely related cycles, and a few weren't calculated. In rev-vdW-DF2 it grew the metal in 13 of 15 that did (7 if every adsorbate crowds every other, and 4 in RPBE), though two of those were only a Cu precursor's own decomposition. The count stayed at 13 until more of nitrogen's steps were added, which made it 14, but that came after these results had been seen, so the gain is no test. It grew the metal in just 2 of 12 more that had been set aside as poorer tests. It grew a conducting nitride in 2 of 10 that did, and only from 450 °C. Of 28 that gave an oxide, another nitride or nothing, it wrongly grew the conductor in 11 (4 with that crowding), and nothing in 14. With O₂ or O₃ as the only co-reactant, all 12 processes of Co, Cu, Ni and W really gave oxides, but it gave the metal in 7. It was off by a mean 122 K (23% of the absolute temperature; +89 K with its sign) in 11 lowest reported temperatures of growth, most of all on the nitrides, against 79 K for guessing their median. In 11 temperatures of decomposition, many only bounds and none on Cu or Ni, it was off by 264 K (51%; +264 K), or 135 K (26%; +84 K) with graphite, against 66 K. Those figures count as 650 °C the 2 that didn't grow below that, and the 7 that didn't decompose (1 with graphite).", "Against the tabulated enthalpies of 26 whole reactions of 12 precursors (halides, carbonyls and RuO₄), for each molecule of precursor, the mean absolute error was 1.57 eV (47% of the mean size) in rev-vdW-DF2, 1.59 (47%) in r²SCAN+rVV10, 1.94 (57%) in optB88-vdW and 1.76 (52%) in RPBE. Every one was too far uphill in every method, so the methods' spread doesn't show this error. VASP repeated three of them in all but RPBE, and was a further 0.05 to 0.36 eV uphill (2% to 13% of the error). In rev-vdW-DF2, 93 differences between them of over 0.3 eV (5.1 on average) were 15% off, and 95% had the right sign. So rev-vdW-DF2 missed our pass mark (0.5 eV and 15%). For 3 that burn two precursors' ligands, the mean absolute error was 5.53 eV (8.9% of the mean size) in rev-vdW-DF2, 4.46 (7.1%) in r²SCAN+rVV10, 5.67 (9.1%) in optB88-vdW and 4.88 (7.8%) in RPBE. So rev-vdW-DF2 missed our pass mark (the same).", "Against 15 barriers of small molecules on Ru, Rh, Ir and NiAl, derived from measurements (three are those of functionals that match molecular beams, one of them RPBE), the mean absolute error was 0.41 eV (46% of the mean size) in rev-vdW-DF2, 0.50 (55%) in r²SCAN+rVV10, 0.35 (39%) in optB88-vdW and 0.16 (18%) in RPBE. On average rev-vdW-DF2 put the 7 from the gas 0.56 eV (77%) too low, the 5 splittings on the surface 0.29 eV (31%) too low and the 3 recombinations 0.28 eV (22%) too high. In rev-vdW-DF2, 29 differences between them of over 0.2 eV (0.87 on average) were 58% off, and 86% had the right sign. So rev-vdW-DF2 missed our pass mark (0.2 eV and 25%, with differences under 50% off and 85% right in sign). RPBE met it. Trends between faces are barely tested. No measured case had a halogen, a precursor or a large ligand, or was on Mo or a silicide.", "Against 9 binding energies of H, O and small molecules on Ru, Rh and Ir, derived from measurements, the mean absolute error was 0.33 eV (29% of the mean size) in rev-vdW-DF2, 0.49 (43%) in r²SCAN+rVV10, 0.33 (29%) in optB88-vdW and 0.29 (25%) in RPBE. In rev-vdW-DF2, all of them were too strong. RPBE's error is mostly that of NH₃ and two alkanes, which it binds too weakly or not at all. In rev-vdW-DF2, 7 differences between them of over 0.2 eV (0.61 on average) were 25% off, and 100% had the right sign. So rev-vdW-DF2 missed our pass mark (0.2 eV and 25%, with differences under 50% off and 85% right in sign). Trends between faces are barely tested. No measured case had a halogen, a precursor or a large ligand, or was on Mo or a compound."], "this_network": {"fragments": 22, "steps": {"with a saddle": 26, "with an estimated top": 4, "dropped, since a fragment of theirs falls apart by itself": 1}, "layers": 6}, "how_steps_are_given": "Each functional's list is the reaction energy and the barrier (electronic, in eV), and log10 of the rate constant per second at 200, 300 and 400 °C. All are for the bare face, and count from reactants that lie apart, so crowding changes them. A rate is the constant times each reactant's coverage, and a landing's is for one site at its dose's pressure. The bonds and the prefactor are rev-vdW-DF2's, and the prefactor goes with the electronic barrier at 300 °C. The lists of fastest steps rank only scissions, chosen transfers and desorption, and not additions or most other reverse steps, which may be faster.", "cycle": {"simulation": "rev-vdW-DF2's at 475 °C", "outcome": "self-limited growth", "its last cycle's balance for each W atom, to two figures, without traces but with side reactions, which an endless supply of gas can make huge": "180 WCl6(g) + 1000 NH3(g) → W(s) + 150 WCl5(g) + 21 WCl4(g) + 96 Cl2(g) + 1500 H2(g) + 500 N2(g) + 9.4 HCl(g) + 0.14 Cl(g)", "doubt": "For its gases to leave at 475 °C, the model's crowding has to weaken their binding: WCl5's by at least 2.8 eV, Cl2's by at least 3.1 eV and WCl4's by at least 2.5 eV. On a real face they may stay, or react in another way.", "route": "One closed route along that cycle's net flows, for one unit of W. Others run beside it, so its net reaction needn't be the balance.", "net": {"reaction": "WCl6(g) + 2 NH3(g) → W(s) + N2(g) + 6 HCl(g)", "electronic energy, and free energy at 200, 300 and 400 °C with each gas at 1 bar, in eV": {"rev-vdW-DF2": [2.96, -0.32, -0.87, -1.43], "r²SCAN+rVV10": [3.14, -0.14, -0.69, -1.25], "optB88-vdW": [3.23, -0.05, -0.6, -1.16], "RPBE": [2.36, -0.92, -1.47, -2.03]}, "agreement": "The functionals agree on the sign at 300 °C, where they differ by up to 0.87 eV, or 96% of its mean size.", "by_other_methods": {"about": "Enthalpy at 298 K, partly from measurement. The gases and the solid's free atoms are in each method, in Gaussians, with rev-vdW-DF2's vibrations. The atoms condense by their elements' measured enthalpies of sublimation (CRC Handbook, 2000), and a compound forms from its elements in rev-vdW-DF2. It has no spin–orbit coupling, whose lowering of a heavy atom would put deposition further downhill. No rate or simulation uses it. Against the tabulated enthalpies of 12 reductions of gaseous halides and oxides by H₂, the mean absolute error was 0.46 eV (20% of the mean size) in ωB97M-V, 0.55 (23%) in ωB97M(2) and 0.35 (15%) in CCSD(T). So ωB97M-V missed our pass mark (0.5 eV and 15%). On the 26 reactions by which the slabs' methods were checked, the mean absolute error was 0.72 eV (21% of the mean size) in ωB97M-V, 0.85 (25%) in ωB97M(2) and 0.32 (9.4%) in CCSD(T). On the 3 that burn ligands, the mean absolute error was 1.68 eV (2.7% of the mean size) in ωB97M-V, 1.68 (2.7%) in ωB97M(2) and 0.32 (2.1%) in CCSD(T) (on the 1 that gave a value). No scored case had Rh or Ir.", "enthalpy_at_25_°C_eV": {"CCSD(T)": 0.81, "ωB97M-V": 0.65, "ωB97M(2)": 1.28}}}, "doses": [{"dose": "WCl6", "sum": "WCl6(g) → W(s) + 6 Cl*", "steps": [{"step": "WCl6(g) → WCl6*", "rev-vdW-DF2": [-3.15, 0.0, 3.6, 3.6, 3.5], "r²SCAN+rVV10": [-3.8, 0.0, 3.6, 3.6, 3.5], "optB88-vdW": [-3.18, 0.0, 3.6, 3.6, 3.5], "RPBE": [-1.64, 0.0, 3.6, 3.6, 3.5]}, {"step": "WCl6* → WCl4* + 2 Cl*, with no saddle by assumption", "note": "Many starts of WCl6* fell apart as they relaxed on the learned potential PET-MAD, so the simulation lets it split and rejoin with no saddle, beside any path that has one. DFT didn't test that.", "reaction_energy_eV": {"rev-vdW-DF2": -4.83, "r²SCAN+rVV10": -5.08, "optB88-vdW": -4.57, "RPBE": -3.95}}, {"step": "WCl4* → WCl3* + Cl*", "note": "In DFT further bonds parted beyond its top.", "rev-vdW-DF2": [-0.52, 0.02, 12.6, 12.6, 12.6], "r²SCAN+rVV10": [-0.58, 0.0, 12.8, 12.8, 12.8], "optB88-vdW": [-0.53, 0.03, 12.5, 12.5, 12.6], "RPBE": [-0.84, 0.07, 12.1, 12.2, 12.3], "bonds_at_the_saddle": "W–Cl 2.79 Å", "log10_prefactor": 12.8}, {"step": "WCl3* → WCl2* + Cl*", "rev-vdW-DF2": [-0.89, 0.41, 8.5, 9.3, 9.8], "r²SCAN+rVV10": [-1.0, 0.43, 8.3, 9.1, 9.6], "optB88-vdW": [-0.84, 0.41, 8.5, 9.3, 9.8], "RPBE": [-0.68, 0.56, 6.9, 7.9, 8.6], "bonds_at_the_saddle": "W–Cl 2.46 Å", "log10_prefactor": 12.8}, {"step": "WCl2* → WCl* + Cl*", "rev-vdW-DF2": [0.08, 0.74, 5.3, 6.7, 7.7], "r²SCAN+rVV10": [-0.05, 0.8, 4.7, 6.2, 7.3], "optB88-vdW": [0.09, 0.75, 5.3, 6.7, 7.7], "RPBE": [-0.1, 0.79, 4.8, 6.3, 7.3], "bonds_at_the_saddle": "W–Cl 3.09 Å", "log10_prefactor": 13.2}, {"step": "WCl* → W* + Cl*", "rev-vdW-DF2": [-0.03, 0.47, 7.5, 8.4, 9.0], "r²SCAN+rVV10": [-0.03, 0.55, 6.6, 7.6, 8.3], "optB88-vdW": [0.03, 0.49, 7.3, 8.2, 8.8], "RPBE": [0.32, 0.77, 4.3, 5.7, 6.7], "bonds_at_the_saddle": "W–Cl 2.92 Å", "log10_prefactor": 12.5}, {"step": "W* → W(s)", "reaction_energy_eV": {"rev-vdW-DF2": -1.3, "r²SCAN+rVV10": -1.36, "optB88-vdW": -1.22, "RPBE": -1.2}}]}, {"dose": "NH3", "sum": "2 NH3(g) + 6 Cl* → N2(g) + 6 HCl(g)", "steps": [{"step": "NH3(g) → NH3*", "times": "2", "rev-vdW-DF2": [-1.21, 0.0, 5.3, 5.2, 5.2], "r²SCAN+rVV10": [-1.33, 0.0, 5.3, 5.2, 5.2], "optB88-vdW": [-1.2, 0.0, 5.3, 5.2, 5.2], "RPBE": [-0.76, 0.0, 5.3, 5.2, 5.2]}, {"step": "NH3* + N* → NH2* + NH*", "times": "2", "rev-vdW-DF2": [-0.66, 0.54, 7.7, 8.4, 8.9], "r²SCAN+rVV10": [-0.66, 0.58, 7.2, 8.0, 8.6], "optB88-vdW": [-0.64, 0.56, 7.4, 8.2, 8.7], "RPBE": [-0.48, 0.65, 6.5, 7.4, 8.1], "bonds_at_the_saddle": "N–H 1.23 Å, N–H 1.42 Å", "log10_prefactor": 13.1}, {"step": "NH2* → NH* + H*", "times": "2", "rev-vdW-DF2": [-0.98, 0.58, 9.0, 9.8, 10.3], "r²SCAN+rVV10": [-1.17, 9.7, 10.3, 10.8], "optB88-vdW": [-0.92, 0.66, 8.1, 9.0, 9.7], "RPBE": [-0.89, 0.66, 8.2, 9.1, 9.7], "bonds_at_the_saddle": "N–H 1.23 Å", "log10_prefactor": 14.8}, {"step": "NH* → H* + N*", "times": "4", "rev-vdW-DF2": [-0.22, 1.24, 1.7, 3.7, 5.2], "r²SCAN+rVV10": [-0.34, 1.28, 1.3, 3.4, 4.9], "optB88-vdW": [-0.2, 1.29, 1.2, 3.3, 4.8], "RPBE": [-0.24, 1.24, 1.7, 3.7, 5.2], "bonds_at_the_saddle": "N–H 1.36 Å", "log10_prefactor": 14.7}, {"step": "Cl* + H* → HCl*", "times": "6", "rev-vdW-DF2": [2.37, 2.38, -10.8, -6.2, -2.9], "r²SCAN+rVV10": [2.64, 2.66, -13.6, -8.5, -4.9], "optB88-vdW": [2.32, 2.33, -10.2, -5.7, -2.5], "RPBE": [2.18, 2.19, -8.7, -4.5, -1.5], "bonds_at_the_saddle": "Cl–H 1.32 Å", "log10_prefactor": 14.8}, {"step": "HCl* → HCl(g)", "times": "6", "rev-vdW-DF2": [0.34, 0.34, 10.9, 11.4, 11.7], "r²SCAN+rVV10": [0.43, 0.43, 10.0, 10.6, 11.1], "optB88-vdW": [0.35, 0.35, 10.8, 11.3, 11.6], "RPBE": [-0.07, 0.0, 13.0, 13.1, 13.1], "log10_prefactor": 14.4}, {"step": "2 N* → N2*", "rev-vdW-DF2": [2.17, 2.52, -13.3, -8.6, -5.3], "r²SCAN+rVV10": [2.31, 2.74, -15.6, -10.6, -7.0], "optB88-vdW": [2.24, 2.54, -13.4, -8.8, -5.5], "RPBE": [2.15, 2.49, -12.9, -8.3, -5.1], "bonds_at_the_saddle": "N–N 1.79 Å", "log10_prefactor": 13.5}, {"step": "N2* → N2(g)", "rev-vdW-DF2": [1.7, 1.7, -1.6, 1.5, 3.6], "r²SCAN+rVV10": [2.02, 2.02, -5.1, -1.4, 1.2], "optB88-vdW": [1.55, 1.55, 0.0, 2.8, 4.8], "RPBE": [0.9, 0.9, 6.9, 8.5, 9.7], "log10_prefactor": 16.4}]}]}, "competing_reactions": {"fastest_steps_of_each_reactant_and_ligand": {"WCl6*": [{"step": "WCl6* → WCl4* + 2 Cl*, with no saddle by assumption", "values": "as above"}, {"step": "WCl6* → WCl5* + Cl*", "rev-vdW-DF2": [-3.97, 0.14, 11.3, 11.6, 11.7], "r²SCAN+rVV10": [-4.12, 0.13, 11.4, 11.7, 11.8], "optB88-vdW": [-3.73, 0.11, 11.7, 11.9, 12.0], "RPBE": [-3.22, 0.0, 13.0, 13.1, 13.0], "bonds_at_the_saddle": "W–Cl 3.34 Å", "log10_prefactor": 12.8}, {"step": "WCl6* + H* → WCl5* + HCl*", "note": "Its top isn't a converged saddle, but is held where a learned potential's was. In DFT further bonds parted beyond its top.", "rev-vdW-DF2": [-1.59, 7.3, 8.2, 8.9], "r²SCAN+rVV10": [-1.48, 0.39, 8.5, 9.2, 9.8], "optB88-vdW": [-1.42, 0.52, 7.1, 8.1, 8.8], "RPBE": [-1.04, 0.42, 8.2, 9.0, 9.6], "log10_prefactor": 12.7}, {"step": "WCl6* → WCl6(g)", "rev-vdW-DF2": [3.15, 3.15, -17.0, -11.4, -7.4], "r²SCAN+rVV10": [3.8, 3.8, -24.0, -17.1, -12.3], "optB88-vdW": [3.18, 3.18, -17.4, -11.7, -7.7], "RPBE": [1.64, 1.64, -1.0, 1.9, 3.8], "log10_prefactor": 16.3}], "NH3*": [{"step": "NH3* + N* → NH2* + NH*", "values": "as above"}, {"step": "NH3* → NH2* + H*", "rev-vdW-DF2": [-0.87, 0.86, 4.8, 6.1, 7.0], "r²SCAN+rVV10": [-1.01, 0.85, 4.9, 6.1, 7.0], "optB88-vdW": [-0.84, 0.92, 4.1, 5.5, 6.5], "RPBE": [-0.72, 1.0, 3.3, 4.8, 5.9], "bonds_at_the_saddle": "N–H 1.33 Å", "log10_prefactor": 13.6}, {"step": "NH3* → NH3(g)", "rev-vdW-DF2": [1.21, 1.21, 3.5, 5.5, 6.9], "r²SCAN+rVV10": [1.33, 1.33, 2.2, 4.4, 6.0], "optB88-vdW": [1.2, 1.2, 3.6, 5.6, 7.0], "RPBE": [0.76, 0.76, 8.3, 9.5, 10.3], "log10_prefactor": 16.2}]}, "the_precursor_alone": {"about": "One dose and purge of the precursor on the clean face at 400 °C, in rev-vdW-DF2's simulation.", "gases_given_off_less_taken_up_per_nm2": {"WCl6(g)": -16, "WCl5(g)": 14, "Cl2(g)": 6.8, "WCl4(g)": 0.17}, "left_on_each_nm2": {"Cl*": 10}, "doubt": "For its gases to leave at 400 °C, the model's crowding has to weaken their binding: WCl5's by at least 3.1 eV and Cl2's by at least 3.4 eV. On a real face they may stay, or react in another way.", "one_of_its_routes": "WCl6(g) → WCl5(g) + 1/2 Cl2(g)", "steps": [{"step": "WCl6(g) → WCl6*", "values": "as above"}, {"step": "WCl6* → WCl5* + Cl*", "values": "as above"}, {"step": "WCl5* → WCl5(g)", "rev-vdW-DF2": [5.7, 5.7, -41.7, -31.3, -24.0], "r²SCAN+rVV10": [6.14, 6.14, -46.4, -35.2, -27.3], "optB88-vdW": [5.54, 5.54, -40.0, -29.9, -22.8], "RPBE": [3.6, 3.6, -19.3, -12.8, -8.3], "log10_prefactor": 18.8}, {"step": "2 Cl* → Cl2(g)", "times": "1/2", "note": "No minimum was found for Cl2*, whose pieces stand for it.", "rev-vdW-DF2": [5.7, 5.7, -43.9, -33.5, -26.2], "r²SCAN+rVV10": [6.27, 6.27, -50.1, -38.6, -30.5], "optB88-vdW": [5.64, 5.64, -43.4, -33.0, -25.8], "RPBE": [4.76, 4.76, -34.0, -25.3, -19.2], "log10_prefactor": 16.6}]}, "by_thermodynamics": {"about": "Each reactant's most favourable overall reaction by itself or with the film, whatever its rate, among the calculated solids and this network's gases, by rev-vdW-DF2's free energy at 300 °C.", "WCl6": {"reaction": "W(s) + WCl6(g) → 2 WCl3(s)", "electronic energy, and free energy at 200, 300 and 400 °C with each gas at 1 bar, in eV": {"rev-vdW-DF2": [-1.17, -0.21, -0.03, 0.16], "r²SCAN+rVV10": [-1.44, -0.48, -0.29, -0.11], "optB88-vdW": [-1.47, -0.32, -0.14], "RPBE": [0.65, 1.61, 1.8, 1.98]}}, "NH3": {"reaction": "2 W(s) + NH3(g) → W2N(s) + 3/2 H2(g)", "electronic energy, and free energy at 200, 300 and 400 °C with each gas at 1 bar, in eV": {"rev-vdW-DF2": [0.04, -0.4, -0.43, -0.46], "r²SCAN+rVV10": [0.22, -0.22, -0.25, -0.29], "optB88-vdW": [-0.04, -0.48, -0.54], "RPBE": [0.71, 0.27, 0.24, 0.21]}}}, "decomposition_in_the_gas": {"method": "Single points in Gaussian bases in our DFT code, on PBE0-D3(BJ) structures, for the single steps that a search with the learned potential OrbMol-v2 found likeliest. Saddles have transition-state theory's rates, and bonds that break without one a ceiling, from rejoining at every collision. The rates are for 10 Pa of the vapour in 100 Pa of N2, and are forward ones alone, so less is lost where the products rejoin. Surfaces, chains and routes of several steps aren't counted, and can be far faster. Against 5 measured rates of silanes' and aluminium alkyls' eliminations at high pressure, the rates were off by a mean factor of 18.1 in ωB97M-V, 19.8 in PBE0-D3(BJ) and 86.0 in r²SCAN-D4. As free-energy barriers, in ωB97M-V, 8 differences between them of over 0.2 eV (0.68 on average) were 29% off, and 100% had the right sign. So ωB97M-V missed our pass mark (tenfold, with differences under 50% off and 85% right in sign). No transition metal's rate was checked, nor the slowing at low pressure. These rates aren't in the simulation.", "WCl6": {"fastest_at_400_°C": "WCl6 → WCl5 + Cl", "log10 of a ceiling on the calculated channels' forward rate per second at 200, 300 and 400 °C": {"ωB97M-V": [-2.4, 0.5, 2.3], "PBE0-D3(BJ)": [-5.5, -1.7, 0.7], "r²SCAN-D4": [-8.5, -4.0, -1.0], "ωB97M(2)": [-4.7, -1.1, 1.1], "CCSD(T)": [-3.7, -0.4, 1.6]}}, "NH3": {"fastest_at_400_°C": "NH3 → NH2 + H", "log10 of a ceiling on the calculated channels' forward rate per second at 200, 300 and 400 °C": {"ωB97M-V": [-38.2, -29.6, -23.6], "PBE0-D3(BJ)": [-36.8, -28.6, -22.7], "r²SCAN-D4": [-36.3, -28.1, -22.3], "ωB97M(2)": [-38.4, -29.8, -23.8], "CCSD(T)": [-37.9, -29.4, -23.5]}}}}, "simulated_growth": {"about": "Simulated every 25 °C. Growth is the metal's atoms a nm² in the last cycle, and counts from 0.15. It's unlimited, as in chemical vapour deposition, if it's over 30 or if a dose of the precursor by itself still deposits over a quarter as much after 200 to 1,900 s of it, on the shared steps, which lack any traps or routes that this cycle's add. That deposit may then still be changing, by tenfold or more. What one reactant deposits otherwise is named at about that share, and etching is a net loss of the metal. Such rates assume an endless supply of gas. Self-limited growth needn't be saturated, since the cycle may clear the residues that stop a reactant by itself. A window is where growth is self-limited, the metal's share of the deposit is within 9 at.% of the film's, the precursor doesn't go on depositing with its residues, and no foreign solid is named. One is named only if it's favoured at the end of every dose (in unlimited growth, of the precursor's), among the elements and the incomplete set of compounds, nearly all binary, that were calculated. The face also has to hold over one atom a nm² of each of its foreign elements, even if only in whole ligands, so a solid may be favoured within a window too. Of several, the one that gains most for each of its atoms is named, though another may be more stable. All four functionals put every checked deposition from a halide, a carbonyl or RuO4 too far uphill, by about half of its enthalpy's mean size, so a lack of growth, or etching, may be false even where they agree.", "doubt": "WCl5 leaves as fast as its vapour pressure in the model allows at 50 °C in optB88-vdW. That rate is an upper bound, and the pressure can be several powers of ten off, so any etching, onset or end of growth there is unsure. Up to 400 °C the film is etched as WCl4 in only some functionals (375 to 400 °C in RPBE), so that may be their error. Near or below the simulated amounts of NH* and N*, DFT's layers rebuild the face or react, so their saturation is unsure, and a real face may go on reacting.", "rev-vdW-DF2": {"outcomes": {"50 to 175 °C": "no growth of W, with solid WCl4 favoured", "200 °C": "no growth of W, with solid WCl3 favoured", "225 to 325 °C": "no growth of W, with solid W2N favoured", "350 to 450 °C": "no growth of W", "475 to 650 °C": "self-limited growth"}, "°C": [100, 150, 200, 250, 300, 350, 400], "W in a cycle": [0, 0, 0, 0, 0, 0, 0], "W from the precursor alone": [0, 0, 0, 0, 0, 0, 0], "at_400_°C_where_the_cycles_give_no_growth": {"left_on_each_nm2": {"Cl*": 9.7, "N*": 8.2}, "most_limiting_step": "Cl* + H* → HCl*, in the dose and purge of NH3. Its barrier on the bare face is 2.38 eV. Made ten times faster both ways, it raises the growth a few cycles later from 0.0048 to 0.091, the most of 16 tried that pile up no residue. Over the last 20 of 200 more cycles the mean growth is 0.091 with that haste, and 0.0048 without."}}, "r²SCAN+rVV10": {"outcomes": {"50 to 175 °C": "no growth of W, with solid WCl4 favoured", "200 °C": "no growth of W, with solid WCl3 favoured", "225 to 250 °C": "no growth of W, with solid WCl2 favoured", "275 to 350 °C": "no growth of W, with solid W2N favoured", "375 to 475 °C": "no growth of W", "500 to 650 °C": "self-limited growth"}, "°C": [100, 150, 200, 250, 300, 350, 400], "W in a cycle": [0, 0, 0, 0, 0, 0, 0], "W from the precursor alone": [0, 0, 0, 0, 0, 0, 0], "at_400_°C_where_the_cycles_give_no_growth": {"left_on_each_nm2": {"Cl*": 10, "N*": 9.7}, "most_limiting_step": "Cl* + H* → HCl*, in the dose and purge of NH3. Its barrier on the bare face is 2.66 eV. Made ten times faster both ways, it raises the growth a few cycles later from -0.00014 to 0.0022, the most of 17 tried that pile up no residue. Over the last 20 of 200 more cycles the mean growth is 0.0022 with that haste, and -0.00014 without."}}, "optB88-vdW": {"outcomes": {"50 to 175 °C": "no growth of W, with solid WCl4 favoured", "200 °C": "no growth of W, with solid WCl3 favoured", "225 to 325 °C": "no growth of W, with solid W2N favoured", "350 to 525 °C": "no growth of W", "550 to 600 °C": "self-limited growth", "625 °C": "no growth of W", "650 °C": "etching"}, "°C": [100, 150, 200, 250, 300, 350, 400], "W in a cycle": [0, 0, 0, 0, 0, 0, -0.0064], "W from the precursor alone": [0, 0, 0, 0, 0, 0, 0], "at_400_°C_where_the_cycles_give_no_growth": {"left_on_each_nm2": {"Cl*": 9.6, "N*": 8.2}, "most_limiting_step": "Cl* + H* → HCl*, in the dose and purge of NH3. Its barrier on the bare face is 2.33 eV. Made ten times faster both ways, it raises the growth a few cycles later from -0.0064 to 0.039, the most of 19 tried that pile up no residue. Over the last 20 of 200 more cycles the mean growth is 0.039 with that haste, and -0.0064 without."}}, "RPBE": {"outcomes": {"50 to 200 °C": "no growth of W, with solid WCl2 favoured", "225 to 350 °C": "no growth of W", "375 to 650 °C": "etching"}, "°C": [100, 150, 200, 250, 300, 350, 400], "W in a cycle": [0, 0, 0, 0, 0, -0.096, -0.3], "W from the precursor alone": [0, 0, 0, 0, 0, -0.012, -0.24], "at_350_°C_where_the_cycles_give_no_growth": {"left_on_each_nm2": {"Cl*": 8.5, "N*": 7.8}}}, "rev-vdW-DF2, if every adsorbate crowds every other": {"50 to 150 °C": "no growth of W, with solid WCl4 favoured", "175 to 275 °C": "no growth of W, with solid WCl3 favoured", "300 to 450 °C": "no growth of W", "475 to 550 °C": "self-limited growth", "575 to 625 °C": "no growth of W", "650 °C": "etching"}, "rev-vdW-DF2, if a metal atom can join or leave the film with one halogen, as at a kink": {"50 to 175 °C": "no growth of W, with solid WCl4 favoured", "200 °C": "no growth of W, with solid WCl3 favoured", "225 to 325 °C": "no growth of W, with solid W2N favoured", "350 to 425 °C": "no growth of W", "450 to 600 °C": "self-limited growth", "625 to 650 °C": "etching"}}, "one_simulated_cycle": {"about": "Cycle 4 of rev-vdW-DF2's simulation at 475 °C, on each nm². Only the largest amounts are given.", "doses": [{"dose": "WCl6", "gases_given_off_less_taken_up": {"WCl6(g)": -36, "WCl5(g)": 31, "Cl2(g)": 20, "WCl4(g)": 4.3, "N2(g)": 0.048, "Cl(g)": 0.029}, "left_after_its_purge": {"Cl*": 10, "N*": 7.1}}, {"dose": "NH3", "gases_given_off_less_taken_up": {"H2(g)": 310, "NH3(g)": -200, "N2(g)": 100, "HCl(g)": 1.9}, "left_after_its_purge": {"Cl*": 8.5, "N*": 7.2}}]}, "simulated_window_up_to_400_°C": {"rev-vdW-DF2": "none", "r²SCAN+rVV10": "none", "optB88-vdW": "none", "RPBE": "none", "agreement": "No functional has one.", "rev-vdW-DF2, if every adsorbate crowds every other": "none", "rev-vdW-DF2, if a metal atom can join or leave the film with one halogen, as at a kink": "none", "solids_within_a_cycle": "At 475 °C rev-vdW-DF2 favours solid WCl3 after WCl6, by 0.05 eV an atom. The model keeps such atoms on top, for another dose to remove, so a real film may be less pure, or that solid."}}